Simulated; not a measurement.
{"formula": "TlCdCl3", "space_group": "Pnma", "property": "Raman spectrum", "method": {"name": "harmonic modes at Γ, from force constants by displacements in r²SCAN+rVV10, and Born charges and Raman tensors by perturbation theory in r²SCAN, with Placzek's formula for a powder's areas at 532 nm and 300 K, off resonance", "program": "The DFT code, with our own scripts for the modes, their symmetries and their areas", "known_error": "In our tests on 40 insulators, half of 110 measured Raman lines were met within 1.4%, and nine in ten within 7%; the line of largest area was the one that is measured strongest in 8 of 10 crystals (whose spectra we took from memory), and no efficiency was set against a measured one."}, "notes": ["Strongest means of largest area. Widths aren't calculated, and a narrow line may stand taller.", "Only a few kinds of bond are examined in naming a mode's motion, so it may also stretch others.", "The vibrations are calculated without spin–orbit coupling, which can shift them with such heavy atoms.", "The remaining notes are on the crystal's structure and ground state.", "Without spin–orbit coupling, the gap in r²SCAN+rVV10 of a halide of Tl or Pb is typically about 10% too narrow.", "With spin–orbit coupling a gap in r²SCAN+rVV10 is usually too narrow, so it needn't be nearer the real one than the gap without."], "caution": "Some of these results are doubtful; see the notes after them.", "structure": {"cell": {"a": 8.857, "b": 3.942, "c": 14.735}, "sites": [["Tl", "4c", 0.0702, 0.25, 0.176], ["Cd", "4c", 0.3323, 0.25, 0.9431], ["Cl", "4c", 0.2096, 0.25, 0.7876], ["Cl", "4c", 0.3341, 0.25, 0.5048], ["Cl", "4c", 0.4751, 0.25, 0.103]], "relaxed_in": "r²SCAN+rVV10", "starting_structure": "a calculated one from the Materials Project"}, "values": {"lines_allowed_by_symmetry": 30, "strongest_line_cm-1": 240, "strongest_line_percent_of_area": 23, "strongest_line_efficiency_1e-9_per_cm_per_sr": 140, "total_efficiency_1e-9_per_cm_per_sr": 600, "lines": [{"frequency_cm-1": 26, "symmetry": "Ag", "area_percent_of_strongest": null, "kinetic_energy_and_motion": "Tl 93%"}, {"frequency_cm-1": 27, "symmetry": "B1g", "area_percent_of_strongest": null, "kinetic_energy_and_motion": "Tl 95%"}, {"frequency_cm-1": 35, "symmetry": "B3g", "area_percent_of_strongest": null, "kinetic_energy_and_motion": "Tl 99%"}, {"frequency_cm-1": 35, "symmetry": "Ag", "area_percent_of_strongest": null, "kinetic_energy_and_motion": "Tl 64%, Cd 27%"}, {"frequency_cm-1": 41, "symmetry": "B2g", "area_percent_of_strongest": null, "kinetic_energy_and_motion": "Tl 73%, Cd 20%"}, {"frequency_cm-1": 56, "symmetry": "B2g", "area_percent_of_strongest": "<1", "kinetic_energy_and_motion": "Tl 88%"}, {"frequency_cm-1": 59, "symmetry": "B1g", "area_percent_of_strongest": 2, "kinetic_energy_and_motion": "Cd 82%, Cl 18%"}, {"frequency_cm-1": 60, "symmetry": "B3g", "area_percent_of_strongest": 8, "kinetic_energy_and_motion": "Cd 82%, Cl 17%"}, {"frequency_cm-1": 60, "symmetry": "B2g", "area_percent_of_strongest": 4, "kinetic_energy_and_motion": "Cd 49%, Tl 27%, Cl 24%"}, {"frequency_cm-1": 66, "symmetry": "Ag", "area_percent_of_strongest": 5, "kinetic_energy_and_motion": "Cd 39%, Tl 34%, Cl 27%"}, {"frequency_cm-1": 86, "symmetry": "Ag", "area_percent_of_strongest": 27, "kinetic_energy_and_motion": "Cd 58%, Cl 38%"}, {"frequency_cm-1": 92, "symmetry": "B2g", "area_percent_of_strongest": 4, "kinetic_energy_and_motion": "Cd 63%, Cl 29%"}, {"frequency_cm-1": 99, "symmetry": "B1g", "area_percent_of_strongest": 12, "kinetic_energy_and_motion": "Cl 94%"}, {"frequency_cm-1": 101, "symmetry": "Ag", "area_percent_of_strongest": 13, "kinetic_energy_and_motion": "Cl 78%, Cd 19%"}, {"frequency_cm-1": 107, "symmetry": "B2g", "area_percent_of_strongest": 46, "kinetic_energy_and_motion": "Cl 90%"}, {"frequency_cm-1": 110, "symmetry": "B3g", "area_percent_of_strongest": 27, "kinetic_energy_and_motion": "Cl 99%"}, {"frequency_cm-1": 116, "symmetry": "Ag", "area_percent_of_strongest": 69, "kinetic_energy_and_motion": "Cl 93%"}, {"frequency_cm-1": 133, "symmetry": "B3g", "area_percent_of_strongest": 1, "kinetic_energy_and_motion": "Cl 100%; stretches Cd–Cl"}, {"frequency_cm-1": 134, "symmetry": "B1g", "area_percent_of_strongest": 8, "kinetic_energy_and_motion": "Cl 100%; stretches Cd–Cl"}, {"frequency_cm-1": 144, "symmetry": "B2g", "area_percent_of_strongest": 21, "kinetic_energy_and_motion": "Cl 93%"}, {"frequency_cm-1": 162, "symmetry": "Ag", "area_percent_of_strongest": 6, "kinetic_energy_and_motion": "Cl 93%; stretches Cd–Cl"}, {"frequency_cm-1": 178, "symmetry": "B2g", "area_percent_of_strongest": "<1", "kinetic_energy_and_motion": "Cl 93%; stretches Cd–Cl"}, {"frequency_cm-1": 191, "symmetry": "B1g", "area_percent_of_strongest": "<1", "kinetic_energy_and_motion": "Cl 83%, Cd 17%; stretches Cd–Cl"}, {"frequency_cm-1": 191, "symmetry": "B3g", "area_percent_of_strongest": 7, "kinetic_energy_and_motion": "Cl 83%, Cd 17%; stretches Cd–Cl"}, {"frequency_cm-1": 195, "symmetry": "Ag", "area_percent_of_strongest": 13, "kinetic_energy_and_motion": "Cl 78%, Cd 22%; stretches Cd–Cl"}, {"frequency_cm-1": 201, "symmetry": "B2g", "area_percent_of_strongest": 3, "kinetic_energy_and_motion": "Cl 82%, Cd 17%; stretches Cd–Cl"}, {"frequency_cm-1": 220, "symmetry": "Ag", "area_percent_of_strongest": 46, "kinetic_energy_and_motion": "Cl 90%; stretches Cd–Cl"}, {"frequency_cm-1": 222, "symmetry": "B2g", "area_percent_of_strongest": "<1", "kinetic_energy_and_motion": "Cl 94%; stretches Cd–Cl"}, {"frequency_cm-1": 240, "symmetry": "Ag", "area_percent_of_strongest": 100, "kinetic_energy_and_motion": "Cl 89%; stretches Cd–Cl"}, {"frequency_cm-1": 245, "symmetry": "B2g", "area_percent_of_strongest": 4, "kinetic_energy_and_motion": "Cl 83%, Cd 17%; stretches Cd–Cl"}], "optical_modes_by_where_symmetry_allows_them": {"Raman": "10Ag + 5B1g + 10B2g + 5B3g", "infrared": "9B1u + 4B2u + 9B3u", "neither Raman nor infrared": "5Au"}, "mean_electronic_permittivity": 3.93}, "ground_state": {"method": "r²SCAN+rVV10", "program": "dft", "energy_above_hull_meV_per_atom": 0, "magnetic_order": "none"}, "notes_on_the_results": {"notes": ["Its lines under 50 cm⁻¹ aren't counted among the strongest, in the shares or in the efficiencies. They lie close to the laser's own line, and their areas go nearly as the inverse square of an unsure frequency. As calculated, and in percent of the strongest line above 50 cm⁻¹, those areas are 11 at 26, 14 at 27, under 1 at 35, 4 at 35 and 1 at 41 cm⁻¹.", "The line at 116 cm⁻¹ is 69% as strong as the strongest, so the calculation's error could make them change places.", "In the vibration at 240 cm⁻¹, with the largest move of an atom taken as 0.1 Å, the first-order changes of length include −0.03 to +0.12 Å for Cd–Cl (2.54 to 2.69 Å long, and changing most at 2.54).", "For the three strongest lines above 50 cm⁻¹, the sites with at least 15% of the kinetic energy are: Cl1 (56%) and Cl2 (23%) in the Ag line at 240 cm⁻¹; Cl2 (56%) and Cl1 (33%) in the Ag line at 116 cm⁻¹; Cl2 (72%) in the B2g line at 107 cm⁻¹. An element's sites are numbered in the structure's order.", "A separate calculation of its harmonic spectrum, by frozen waves, found no imaginary mode at its own wavevectors."]}, "run_times": {"this_property": ["r²SCAN+rVV10 finite-difference Γ-point phonons with their ground state (20 atoms, 20 k-points): 77 s on 16 vCPUs (AMD EPYC).", "r²SCAN DFPT permittivity and Born charges with their ground state (20 atoms, 20 k-points, further k-points of its own for the field's response): 27 s on 16 vCPUs (Intel Xeon).", "r²SCAN DFPT Raman tensors and χ⁽²⁾ with their ground state (20 atoms, 16 k-points, 36-point k-mesh for the density and further k-points of its own for the field's response): 62 s on 16 vCPUs (AMD EPYC).", "Together these used 44 vCPU-minutes."]}}